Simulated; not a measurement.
{"formula": "Sn2O(CO3)", "space_group": "P2_12_12_1", "property": "core-level shift in X-ray photoemission", "of": {"line": "Sn 3d", "reference": "white tin, in space group 141"}, "method": {"name": "r²SCAN without spin–orbit coupling, with a core electron taken out of one atom in a supercell of 56 atoms, and the valence electrons relaxed (ΔSCF). Our own script subtracts the reference crystal's result", "program": "VASP 6.6.1, with our DFT code and pydefect 0.10.1 for a charged supercell's images", "known_error": "In our tests on 16 lines of oxides with a gap, 11 shifts were 0.4 to 1.5 eV above the measured ones, by 1.1 on average, and the others, which were Ti's and those of the narrow-gap Bi₂O₂Se, were up to 0.8 below them."}, "notes": ["The hole leaves the supercell charged. The screening part includes a correction of +0.54 eV for its periodic images, with the electrons' permittivity of 3.5 to 4.2 that our DFT code gives in r²SCAN.", "Counted from the valence band's top, as the known error's measurements of such crystals are too, a shift tells as much of that top as of the atom's charge. Counted from the Fermi level, as most spectra are, the line would lie higher by up to that top's real distance from the conduction band. The top is r²SCAN's, whose error differs between kinds of state, so a small shift between two crystals with unlike tops may be the functional's.", "The sites of Sn are numbered as the structure lists them, and a value without a site is the mean over its atoms.", "A positive shift is a higher binding energy than the reference's. The initial-state part is from the level's depth in the ground state, and the screening part is positive where the hole is screened less well than in the reference. Satellites, vibrations and surfaces are left out.", "The level's depth is from the crystal's own cell, and the screening part from two runs of the supercell with the same settings, with the hole and without. There the hole's atom is a species of its own, and the others may have softer PAW files.", "The reference was calculated at its measured structure.", "The remaining notes are on the crystal's structure and ground state.", "The gap in r²SCAN is typically 20 to 30% too narrow, by our tests."], "values": {"binding_energy_from_the_valence_band_top_eV": 485.35, "binding_energy_shift_eV": 0.45, "initial_state_part_eV": -1.49, "screening_part_eV": 1.94, "binding_energy_from_the_valence_band_top_by_site_eV": {"Sn1": 485.23, "Sn2": 485.48}, "binding_energy_shift_by_site_eV": {"Sn1": 0.33, "Sn2": 0.58}, "initial_state_part_by_site_eV": {"Sn1": -1.59, "Sn2": -1.39}, "screening_part_by_site_eV": {"Sn1": 1.92, "Sn2": 1.96}, "counted_from": "the valence band's top", "reference_counted_from": "the Fermi level"}, "structure": {"cell": {"a": 5.262, "b": 9.082, "c": 9.61}, "sites": [["Sn", "4a", 0.1719, 0.0988, 0.5003], ["Sn", "4a", 0.1907, 0.6794, 0.7091], ["C", "4a", 0.2611, 0.3567, 0.7382], ["O", "4a", 0.0193, 0.5885, 0.2129], ["O", "4a", 0.0666, 0.4412, 0.752], ["O", "4a", 0.1811, 0.697, 0.9279], ["O", "4a", 0.2327, 0.2162, 0.7499]], "relaxed_in": "r²SCAN", "starting_structure": "a guess, made by putting other elements into another crystal's structure, and relaxing or resizing it with learned potentials"}, "ground_state": {"method": "r²SCAN", "program": "our DFT code", "energy_above_hull_meV_per_atom": 220, "magnetic_order": "none"}, "run_times": {"this_property": ["Our DFT code, r²SCAN DFPT permittivity and Born charges with their ground state (28 atoms, 24 k-points, further k-points of its own for the field's response): 25 s on 16 vCPUs (AMD EPYC).", "pydefect, image-charge correction: 2 s on 4 vCPUs (AMD EPYC).", "Its runs, timed or not, include those on its reference."]}}